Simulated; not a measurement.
{"formula": "MnGaCr4S8", "space_group": "F-43m", "property": "lattice thermal conductivity", "of": {"temperature_K": 300}, "method": {"name": "the phonons' Boltzmann equation with three-phonon, four-phonon and isotope scattering but none by electrons or spins, and wave-like tunnelling between branches, on forces from r²SCAN", "program": "The DFT code, phono3py 4.13 and FourPhonon 1.3, with our own scripts for the force constants", "known_error": "In our test on six metals, against the lattice's part in published calculations that have the electrons' scattering, three came within 15% and three were about 2 to 4 times too high, and four carbides and nitrides that we checked for their high values were 4 to 9 times too high."}, "notes": ["The conductivity is a mean over directions, for the perfect lattice as it is at 0 K, whether or not that survives to this temperature.", "The force constants were fitted to the forces in 56 randomly displaced supercells, without the long-range forces of Born charges, which need a gap.", "The forces are those of the ferrimagnetic state that was calculated, at 0 K. Heat that the spins carry is left out, and so is their scattering of phonons. That scattering would lower the lattice's part, above all where the spins are disordered.", "In r²SCAN the crystal has no gap, or one of under 0.1 eV. Heat that electrons carry, which is most of a good metal's, is left out, and so is their scattering of phonons. In our test, InAs, InSb and black phosphorus, whose calculated gaps are under 0.1 eV, came within 13% of their measured conductivities. Cu, TiC and θ-TaN came within 15% of the lattice's part in published calculations that have that scattering, but W was 4 times as high. Al was about 2 to 3.5 times as high as published even without it. TiN, HfN, TaC and NbC, which were checked for their high values, were 4 to 9 times as high as published lattice parts.", "The strongest bonds set the cubic forces' share, which says little of a loosely held atom.", "The carriers' medians are weighted by the heat that each mode carries, and that of the free path needn't be the product of the other two. These medians follow whichever modes still carry the heat, so more scattering can raise them.", "Branches are counted from the lowest at each wavevector.", "The phonons' mesh has 729 wavevectors, and a listed mode's share of the heat is that of all its equivalent wavevectors together. The modes nearest Γ also stand for the longer waves that the mesh misses, so their shares, and those of the lowest frequencies, depend on the mesh.", "Tunnelling between branches is in the conductivity, and is left out of the shares of the heat and of the medians.", "The crystal is taken as perfectly ordered, and any mixing of its elements on one kind of site, as in a solid solution, would usually lower the conductivity, and greatly if their masses differ widely.", "An element's sites are numbered in the order in which the structure lists them.", "The heat capacity and the diffusivity too are the vibrations' alone.", "The supercells' electrons are smeared by 0.2 eV, which weakens any anomaly that comes from the Fermi surface.", "Wavevectors q are in the reciprocal axes of the conventional cell.", "The remaining notes are on the crystal's structure and ground state.", "Without a U, r²SCAN can turn an insulating sulfide or selenide with moments into a metal, as r²SCAN did GaV₄S₈ in our tests, though most such metals had no gap in HSE06 either.", "r²SCAN can give a metal moments that are too large, or that the real one lacks, and can choose the wrong order."], "caution": "Some of these results are doubtful; see the notes after them.", "values": {"conductivity_W_per_m_K": 11, "isotopically_pure_conductivity_W_per_m_K": 11, "conductivity_in_100_nm_grains_W_per_m_K": 5.3, "frequency_below_which_heat_is_carried_in_100_nm_grains_cm-1": {"50%": 77, "90%": 191}, "percent_of_heat_by_the_lowest_three_branches_in_100_nm_grains": 70, "lattice_thermal_diffusivity_mm2_per_s": 5.2, "isochoric_heat_capacity_MJ_per_m3_K": 2.02, "heat_carriers": {"median_free_path_nm": 110, "median_speed_km_per_s": 3.1, "median_lifetime_ps": 27, "percent_of_heat_capacity_that_carries_half_the_heat": 0.62}, "frequency_below_which_heat_is_carried_cm-1": {"50%": 60, "90%": 150}, "percent_of_heat_by_frequency_cm-1": {"0 to 20": 8, "20 to 40": 25, "40 to 60": 17, "60 to 80": 22, "80 to 100": 10, "100 to 120": 4, "120 to 140": 3, "140 to 160": 4, "160 to 180": 1, "180 to 200": 2, "over 200": 5}, "percent_of_heat_by_branch": {"1": 22, "2": 31, "3": 31, "4": 1, "5": 2, "6": 0, "7 to 42": 12}, "modes_that_carry_the_most_heat": [{"branch": 3, "at": "q = (1/9, 1/9, 1/9)", "equivalent_wavevectors": 8, "frequency_cm-1": 39, "speed_km_per_s": 6.1, "lifetime_ps": 91, "percent_of_heat": 10.6}, {"branch": 3, "at": "q = (1/3, 1/9, 1/9)", "equivalent_wavevectors": 24, "frequency_cm-1": 71, "speed_km_per_s": 5.5, "lifetime_ps": 20, "percent_of_heat": 4.0}, {"branch": 3, "at": "q = (2/9, 0, 0)", "equivalent_wavevectors": 6, "frequency_cm-1": 42, "speed_km_per_s": 5.6, "lifetime_ps": 58, "percent_of_heat": 4.0}, {"branch": 3, "at": "q = (2/9, 2/9, 0)", "equivalent_wavevectors": 12, "frequency_cm-1": 62, "speed_km_per_s": 5.6, "lifetime_ps": 35, "percent_of_heat": 3.9}, {"branch": 1, "at": "q = (1/9, 1/9, 1/9)", "equivalent_wavevectors": 8, "frequency_cm-1": 19, "speed_km_per_s": 3.0, "lifetime_ps": 140, "percent_of_heat": 3.8}, {"branch": 2, "at": "q = (1/9, 1/9, 1/9)", "equivalent_wavevectors": 8, "frequency_cm-1": 19, "speed_km_per_s": 3.0, "lifetime_ps": 140, "percent_of_heat": 3.8}, {"branch": 2, "at": "q = (2/9, 2/9, 0)", "equivalent_wavevectors": 12, "frequency_cm-1": 36, "speed_km_per_s": 3.4, "lifetime_ps": 85, "percent_of_heat": 3.7}, {"branch": 2, "at": "q = (1/3, 1/9, 1/9)", "equivalent_wavevectors": 24, "frequency_cm-1": 40, "speed_km_per_s": 3.1, "lifetime_ps": 54, "percent_of_heat": 3.6}], "heat_capacity_weighted_anharmonic_linewidth_percent_of_frequency": 0.86, "cubic_forces_at_classical_thermal_displacements_percent_of_harmonic": 18, "four_phonon_percent_of_heat_carrying_phonons_scattering": 3, "tunnelling_percent_of_conductivity": 2}, "structure": {"cell": {"a": 10.06}, "sites": [["Mn", "4a", 0, 0, 0], ["Ga", "4c", 0.25, 0.25, 0.25], ["Cr", "16e", 0.6277, 0.6277, 0.6277], ["S", "16e", 0.3841, 0.3841, 0.3841], ["S", "16e", 0.8648, 0.8648, 0.8648]], "relaxed_in": "r²SCAN", "starting_structure": "a guess, made by putting other elements into another crystal's structure, and relaxing or resizing it with learned potentials"}, "ground_state": {"method": "r²SCAN", "program": "dft", "energy_above_hull_meV_per_atom": 13, "magnetic_order": "ferrimagnetic"}, "notes_on_the_results": {"notes": ["Its phonons live so long that scattering by electrons, which is left out, may well dominate. So the conductivity may be several times too high, and fall too fast with temperature.", "The conductivity would be 3% higher without four-phonon scattering, and 1% lower in the relaxation-time approximation.", "Our own correction for the longest sound waves, which phono3py's mesh samples poorly, gives 14% of the conductivity.", "The grains' walls are taken to scatter every phonon. The conductivity in grains includes 0.23 W/(m K) of tunnelling, which was calculated again with the walls' scattering added to the modes' widths.", "By the fitted force constants, the lowest optical mode at Γ is 125 cm⁻¹, with 44% of its kinetic energy on Ga, 28% on S (15% on S2 and 13% on S1) and 25% on Cr; and the lowest mode of the waves that double the cell, at L, is 71 cm⁻¹, moving the atoms mostly across the wavevector, with 44% of its kinetic energy on S (26% on S2 and 19% on S1) and 40% on Cr. A mode can be low because its atoms are heavy, so these shares needn't show which atom is held most loosely.", "A separate calculation of its harmonic spectrum, by frozen waves, found no imaginary mode at its own wavevectors.", "The remaining notes are on the crystal's structure and ground state.", "The ground state's Fermi level lies about 1.0 eV above a gap of about 0.4 eV, with 1 electron between them for every 14 atoms."]}, "run_times": {"this_property": ["Drawing of randomly displaced supercells: 1 s on 4 vCPUs (AMD EPYC).", "r²SCAN single point, 60 runs (spin-polarised): from 31 s (42 atoms, 24 k-points) to 3.6 min (70 atoms, 50 k-points) on 16 vCPUs, summing to 72 min.", "phono3py and FourPhonon, phonon Boltzmann transport with three-phonon scattering and randomly sampled four-phonon processes, after a fit of force constants to given forces (14 atoms, 729 three-phonon q-points): 76 s on 16 vCPUs (AMD EPYC).", "Together these used 19 vCPU-hours."]}}